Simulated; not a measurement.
{"formula": "Mn2Co21B6", "space_group": "Fm-3m", "property": "shifts of the vibrations at Γ with pressure", "method": {"name": "harmonic modes at Γ, from force constants by displacements in r²SCAN, in cells with 2% less and more volume, with the shape and atoms relaxed, in the same magnetic order", "program": "Our DFT code for the force constants for the three cells and the bulk modulus for the crystal's structure, with our own scripts for the modes and their slopes", "known_error": "In our only test on a metal, Sb, the slope was nearly twice the measured one, while in 14 insulators without moments, half of 62 measured slopes, all under 10 cm⁻¹ per GPa, were met within 0.4. In a Co-rich magnet single modes, above all soft ones, can depend much on the PAW data, and differ much from VASP's."}, "notes": ["A Grüneisen parameter is −d ln ν/d ln V, and a slope is that times the frequency over the bulk modulus, both at zero pressure and 0 K.", "In our tests, two codes' Grüneisen parameters differed by up to 0.15 for lines above 170 cm⁻¹, and mostly by up to 0.4 for those from 90 to 150, and none under 90 was compared. For a line near 90 cm⁻¹ that pressure softens fast, they were −5.9 and −4.4.", "In our tests on 20 non-magnetic metals in r²SCAN, 1.5 times the k-points along each axis changed the highest line's Grüneisen parameter by 3% or less in 18, and by 10 and 14% in the other two.", "The k-points can move a metal's low modes far: in our tests a denser mesh raised one by half in one metal, and made a large imaginary one real in another.", "The remaining notes are on the crystal's structure and ground state.", "r²SCAN puts the magnetic metals Cr, Fe and Co too low in energy beside many of their compounds, so one that has been made can seem unstable, most of all where that element is among its competing phases.", "r²SCAN can give a metal moments that are too large, or that the real one lacks, and can choose the wrong order."], "caution": "Some of these results are doubtful; see the notes after them.", "structure": {"cell": {"a": 10.414}, "sites": [["Mn", "8c", 0.25, 0.25, 0.25], ["Co", "4a", 0, 0, 0], ["Co", "32f", 0.3832, 0.3832, 0.3832], ["Co", "48h", 0, 0.1716, 0.1716], ["B", "24e", 0.2727, 0, 0]], "relaxed_in": "r²SCAN", "starting_structure": "a calculated one from the Materials Project"}, "values": {"highest_mode_slope_cm-1_per_GPa": 4.5, "highest_mode_gruneisen_parameter": 1.61, "least_gruneisen_parameter_of_modes_from_50_cm-1": null, "modes": [{"frequency_cm-1": 111, "symmetry": "T1u", "allowed_in": "infrared", "gruneisen_parameter": 2.4, "slope_cm-1_per_GPa": 1.3, "kinetic_energy_and_motion": "Co 95%"}, {"frequency_cm-1": 119, "symmetry": "T1g", "allowed_in": "neither Raman nor infrared", "gruneisen_parameter": 3.6, "slope_cm-1_per_GPa": 2.1, "kinetic_energy_and_motion": "Co 98%"}, {"frequency_cm-1": 125, "symmetry": "T2g", "allowed_in": "Raman", "gruneisen_parameter": 1.9, "slope_cm-1_per_GPa": 1.1, "kinetic_energy_and_motion": "Co 61%, Mn 39%"}, {"frequency_cm-1": 143, "symmetry": "Eu", "allowed_in": "neither Raman nor infrared", "gruneisen_parameter": 1.1, "slope_cm-1_per_GPa": 0.8, "kinetic_energy_and_motion": "Co 100%"}, {"frequency_cm-1": 155, "symmetry": "A2u", "allowed_in": "neither Raman nor infrared", "gruneisen_parameter": 2.4, "slope_cm-1_per_GPa": 1.8, "kinetic_energy_and_motion": "Co 100%"}, {"frequency_cm-1": 163, "symmetry": "T2u", "allowed_in": "neither Raman nor infrared", "gruneisen_parameter": 1.9, "slope_cm-1_per_GPa": 1.5, "kinetic_energy_and_motion": "Co 99%"}, {"frequency_cm-1": 164, "symmetry": "T1u", "allowed_in": "infrared", "gruneisen_parameter": 1.9, "slope_cm-1_per_GPa": 1.5, "kinetic_energy_and_motion": "Co 52%, Mn 44%"}, {"frequency_cm-1": 175, "symmetry": "Eg", "allowed_in": "Raman", "gruneisen_parameter": null, "slope_cm-1_per_GPa": null, "kinetic_energy_and_motion": "Co 91%"}, {"frequency_cm-1": 185, "symmetry": "T1g", "allowed_in": "neither Raman nor infrared", "gruneisen_parameter": 0.82, "slope_cm-1_per_GPa": 0.7, "kinetic_energy_and_motion": "Co 91%"}, {"frequency_cm-1": 193, "symmetry": "T2g", "allowed_in": "Raman", "gruneisen_parameter": 1.54, "slope_cm-1_per_GPa": 1.5, "kinetic_energy_and_motion": "Co 98%"}, {"frequency_cm-1": 193, "symmetry": "T1u", "allowed_in": "infrared", "gruneisen_parameter": 2.04, "slope_cm-1_per_GPa": 1.9, "kinetic_energy_and_motion": "Co 89%"}, {"frequency_cm-1": 206, "symmetry": "A1g", "allowed_in": "Raman", "gruneisen_parameter": null, "slope_cm-1_per_GPa": null, "kinetic_energy_and_motion": "Co 90%"}, {"frequency_cm-1": 209, "symmetry": "T1g", "allowed_in": "neither Raman nor infrared", "gruneisen_parameter": 1.44, "slope_cm-1_per_GPa": 1.5, "kinetic_energy_and_motion": "Co 99%"}, {"frequency_cm-1": 216, "symmetry": "T1u", "allowed_in": "infrared", "gruneisen_parameter": 2.19, "slope_cm-1_per_GPa": 2.3, "kinetic_energy_and_motion": "Co 94%"}, {"frequency_cm-1": 218, "symmetry": "A2g", "allowed_in": "neither Raman nor infrared", "gruneisen_parameter": 1.96, "slope_cm-1_per_GPa": 2.1, "kinetic_energy_and_motion": "Co 100%"}, {"frequency_cm-1": 219, "symmetry": "T2u", "allowed_in": "neither Raman nor infrared", "gruneisen_parameter": 1.91, "slope_cm-1_per_GPa": 2.1, "kinetic_energy_and_motion": "Co 100%"}, {"frequency_cm-1": 228, "symmetry": "T2g", "allowed_in": "Raman", "gruneisen_parameter": 2.22, "slope_cm-1_per_GPa": 2.5, "kinetic_energy_and_motion": "Co 87%"}, {"frequency_cm-1": 232, "symmetry": "Eu", "allowed_in": "neither Raman nor infrared", "gruneisen_parameter": 2.22, "slope_cm-1_per_GPa": 2.5, "kinetic_energy_and_motion": "Co 100%"}, {"frequency_cm-1": 233, "symmetry": "A2u", "allowed_in": "neither Raman nor infrared", "gruneisen_parameter": 2.42, "slope_cm-1_per_GPa": 2.8, "kinetic_energy_and_motion": "Co 100%"}, {"frequency_cm-1": 255, "symmetry": "T2u", "allowed_in": "neither Raman nor infrared", "gruneisen_parameter": 1.96, "slope_cm-1_per_GPa": 2.5, "kinetic_energy_and_motion": "Co 90%"}, {"frequency_cm-1": 260, "symmetry": "T2g", "allowed_in": "Raman", "gruneisen_parameter": 2.22, "slope_cm-1_per_GPa": 2.8, "kinetic_energy_and_motion": "Co 51%, Mn 48%"}, {"frequency_cm-1": 260, "symmetry": "Eg", "allowed_in": "Raman", "gruneisen_parameter": null, "slope_cm-1_per_GPa": null, "kinetic_energy_and_motion": "Co 93%"}, {"frequency_cm-1": 265, "symmetry": "T1u", "allowed_in": "infrared", "gruneisen_parameter": 2.27, "slope_cm-1_per_GPa": 3.0, "kinetic_energy_and_motion": "Co 66%, Mn 33%"}, {"frequency_cm-1": 279, "symmetry": "A1g", "allowed_in": "Raman", "gruneisen_parameter": 2.04, "slope_cm-1_per_GPa": 2.8, "kinetic_energy_and_motion": "Co 100%"}, {"frequency_cm-1": 281, "symmetry": "T2g", "allowed_in": "Raman", "gruneisen_parameter": 1.88, "slope_cm-1_per_GPa": 2.6, "kinetic_energy_and_motion": "Co 97%"}, {"frequency_cm-1": 284, "symmetry": "T1u", "allowed_in": "infrared", "gruneisen_parameter": 1.89, "slope_cm-1_per_GPa": 2.6, "kinetic_energy_and_motion": "Co 93%"}, {"frequency_cm-1": 291, "symmetry": "Eg", "allowed_in": "Raman", "gruneisen_parameter": 2.83, "slope_cm-1_per_GPa": 4.0, "kinetic_energy_and_motion": "Co 100%"}, {"frequency_cm-1": 431, "symmetry": "T1u", "allowed_in": "infrared", "gruneisen_parameter": null, "slope_cm-1_per_GPa": null, "kinetic_energy_and_motion": "B 86%; stretches Co–B"}, {"frequency_cm-1": 442, "symmetry": "A1g", "allowed_in": "Raman", "gruneisen_parameter": 1.32, "slope_cm-1_per_GPa": 2.9, "kinetic_energy_and_motion": "B 90%; stretches Co–B"}, {"frequency_cm-1": 489, "symmetry": "Eg", "allowed_in": "Raman", "gruneisen_parameter": 2.11, "slope_cm-1_per_GPa": 5.1, "kinetic_energy_and_motion": "B 84%, Co 16%; stretches Co–B"}, {"frequency_cm-1": 530, "symmetry": "T2g", "allowed_in": "Raman", "gruneisen_parameter": 1.51, "slope_cm-1_per_GPa": 3.9, "kinetic_energy_and_motion": "B 94%; stretches Co–B"}, {"frequency_cm-1": 550, "symmetry": "T1u", "allowed_in": "infrared", "gruneisen_parameter": 1.48, "slope_cm-1_per_GPa": 4.0, "kinetic_energy_and_motion": "B 89%; stretches Co–B"}, {"frequency_cm-1": 568, "symmetry": "T2u", "allowed_in": "neither Raman nor infrared", "gruneisen_parameter": 2.46, "slope_cm-1_per_GPa": 6.9, "kinetic_energy_and_motion": "B 89%; stretches Co–B"}, {"frequency_cm-1": 571, "symmetry": "T1g", "allowed_in": "neither Raman nor infrared", "gruneisen_parameter": 1.61, "slope_cm-1_per_GPa": 4.5, "kinetic_energy_and_motion": "B 89%; stretches Co–B"}], "bulk_modulus_GPa": 203}, "ground_state": {"method": "r²SCAN", "program": "our DFT code", "energy_above_hull_meV_per_atom": 44, "magnetic_order": "ferromagnetic"}, "notes_on_the_results": {"notes": ["The lines at 175, 206, 260 and 431 cm⁻¹ move too unevenly on the two sides to have a single slope. Squeezing and stretching give Grüneisen parameters of −2.87 and −1.26 at 175 cm⁻¹; 2.43 and 0.66 at 206 cm⁻¹; 0.69 and 1.57 at 260 cm⁻¹; 2.07 and 0.98 at 431 cm⁻¹. Any other figure for such a line is the mean of the two sides', and counts as no value.", "If it's really a metal, free electrons largely hide the infrared lines.", "A separate calculation of its harmonic spectrum, by frozen waves, found no imaginary mode at its own wavevectors.", "The structure was relaxed with older ones, and in this build has forces of up to 0.03 eV/Å, so relaxing it again could move the frequencies, and any shifts more.", "Our DFT code estimates that the displacements' finite size may move the frequencies by up to about 1%, so lines that are closer than that may be in the other order.", "The spins follow the vibrations here. Real ones may be too slow for that, which would raise some frequencies."]}, "run_times": {"this_property": ["Our DFT code, r²SCAN relaxation in a fixed cell, 3 runs (29 atoms, 7×7×7 k-mesh, spin-polarised): from 54 s (3 steps) to 62 s (4 steps) on 16 vCPUs (AMD EPYC), summing to 2.9 min.", "Our DFT code, r²SCAN finite-difference Γ-point phonons with their ground state, 3 runs (29 atoms, 7×7×7 k-mesh, spin-polarised): 39 to 47 min each on 60 vCPUs (Intel Xeon), summing to 2.1 h.", "Together these used 127 vCPU-hours."]}}